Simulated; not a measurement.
{"formula": "NbMnCo2", "space_group": "Fm-3m", "property": "Bader charges", "method": {"name": "r²SCAN, with Bader's analysis of the density", "program": "our DFT code", "known_error": "In our tests on over 100 crystals, our DFT code's and VASP's mean charges of an element differed by 0.01 e in the median, and by about 0.3 e at most, in perchlorates, where our DFT code's match a calculation with all the electrons."}, "notes": ["A Bader charge is not an oxidation state: in a salt it's usually smaller, and in an alloy it also counts how the atoms share the space.", "Our own script averages the atoms' charges, and gives any maximum of the density on a bond between two like atoms of a non-metal or metalloid to those atoms.", "Electrons between the atoms, as in an electride, count as an atom's unless the density has a maximum there.", "The remaining notes are on the crystal's structure and ground state.", "r²SCAN can give a metal moments that are too large, or that the real one lacks, and can choose the wrong order."], "values": {"mean_charges_e": {"Nb": 1.05, "Mn": 0.39, "Co": -0.72}, "mean_basin_volumes_Å3": {"Nb": 13.5, "Mn": 11.7, "Co": 13.9}}, "structure": {"cell": {"a": 5.963}, "sites": [["Nb", "4a", 0, 0, 0], ["Mn", "4b", 0.5, 0.5, 0.5], ["Co", "8c", 0.25, 0.25, 0.25]], "relaxed_in": "r²SCAN", "starting_structure": "a calculated one from the Alexandria database"}, "ground_state": {"method": "r²SCAN", "program": "our DFT code", "energy_above_hull_meV_per_atom": 0, "magnetic_order": "ferromagnetic"}, "run_times": {"this_property": ["Our DFT code, r²SCAN single point with Bader charges (4 atoms, 16×16×16 k-mesh, spin-polarised): 37 s on 4 vCPUs (AMD EPYC)."]}}